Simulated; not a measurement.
{"material": "amorphous Ge₃₈Sb₂₆Se₃₆", "family": "infrared chalcogenide glasses", "design": {"base": "Ge", "second": "Sb", "second_percent": 26, "third": "Se", "third_percent": 36, "fourth": null, "fourth_percent": 0}, "nominal_atomic_percent": {"Ge": 38.0, "Sb": 26.0, "Se": 36.0}, "method": "One cell of this glass, which learned potentials quenched from the melt and DFT then relaxed. One cell's values scatter about the glass's. The melts were cooled under a load, which was chosen to bring six trial glasses near their measured densities. So fast a quench leaves more disorder than a real glass has, and the composition may really crystallise or unmix. The cells were relaxed in r²SCAN+rVV10 at one k-point, without spin, first by VASP and then more tightly by our DFT code, which moved this cell's atoms by up to 0.06 Å. The density, the neighbours, the spectrum and HSE06's levels are our DFT code's, of the cells as it left them. The moduli, the formation energy and any dielectric constant are VASP's, of the cells as VASP had left them. A cell counts as relaxed if no force is over 0.15 eV/Å. A learned potential proposes how the ions follow a strain or a field, and directions in which it slides are pinned. That can leave one cell's modulus a fifth too high. The moduli are Voigt's averages, an upper bound. Neighbours are counted within 0.4 Å of the sum of their covalent radii but not across four-membered rings, and their means are over the atoms. The mean bond length averages each kind of bond's median. The formation energy is from the elements' crystals and molecules, whose runs had their own cutoff and k-meshes, with no correction. The electrons' responses are plain r²SCAN's. The spectrum is our DFT code's, of independent electrons on a 2×2×2 mesh, with the empty bands raised by HSE06's shift. Tauc's line is fitted where α is 100,000 to 400,000 per cm. The index is at 1550 nm, from that spectrum alone. The index leaves out the defects' absorption, below the Tauc gap or under 0.25 eV in r²SCAN. A nearly gapless cell's index can be a fifth from the others'.", "check_against_measurements": {"summary": "Against measurements on chalcogenide films and glasses, this method's mean error, and its root-mean-square error in a change, were: density 3% low and 4% (32 cases, and 1 with no value); Young's modulus 14% low and 20% (32 cases); index 7% high and 11% (18 cases); dielectric constant κ 4% high and 24% (8 cases, and 2 with no value); Tauc gap 22% low and 29% (27 cases). Over amorphous materials of all sorts, they were 1% high and 2% for 50 bond lengths, and 1% high and 13% for 53 coordination numbers. Between like materials the Tauc gap did no better than predicting no change. There were too few cases to judge dielectric constant κ. No formation energy or thermal conductivity was compared. The check didn't have our DFT code's relaxation, spectra and levels, so the errors with those are untested.", "properties": {"density": {"bar": "met", "least_change_taken_as_resolved": "10%"}, "Young's modulus": {"bar": "missed, with an error in a change of 20%, against a bar of 13% and 44% for predicting no change", "least_change_taken_as_resolved": "22%"}, "refractive index": {"bar": "missed, with an error in a change of 11%, against a bar of 3.5% and 22% for predicting no change", "least_change_taken_as_resolved": "13%"}, "mean bond length": {"bar": "missed, with an error in a change of 2.7% among films, against a bar of 2% and 22% for predicting no change", "least_change_taken_as_resolved": "4%"}, "mean coordination number": {"bar": "missed, with an error in a change of 13% (15% among films), against a bar of 10% and 69% for predicting no change", "least_change_taken_as_resolved": "17%"}}, "failed": {"Tauc gap, between like materials": "an error in a change of 29%, against a bar of 9% and 24% for predicting no change"}}, "atoms_in_the_cell": {"Ge": 38, "Sb": 26, "Se": 36}, "density_g_per_cm3": 5.348, "youngs_modulus_gpa": null, "mean_coordination": 3.1, "mean_bond_length_angstrom": 2.585, "formation_energy_ev_per_atom": -0.042, "refractive_index": 4.489, "tauc_gap_ev": 0.508, "bulk_modulus_gpa": null, "shear_modulus_gpa": null, "hse06_gap_between_levels_at_gamma_ev": 0.452, "failures": ["It gave no response to a field. As VASP had left it, its Born charges missed their sum rule by over 0.1 e an atom, as a stalled run's can, and it is left out."], "structure_from_the_learned_potential": {"cubic_cell_side_angstrom": 13.981, "positions_angstrom": {"Ge": [[6.828, 1.184, 1.283], [1.917, 11.022, 10.369], [7.462, 0.59, 5.165], [4.933, 9.821, 12.955], [13.47, 10.524, 3.285], [0.859, 8.951, 7.177], [11.911, 10.991, 5.137], [2.629, 3.569, 12.669], [10.173, 3.163, 0.491], [12.29, 11.171, 11.361], [3.008, 2.832, 6.919], [0.208, 6.332, 4.466], [5.593, 11.431, 2.861], [6.351, 9.878, 1.084], [13.688, 11.889, 13.24], [2.883, 0.288, 1.292], [6.992, 7.713, 2.079], [1.494, 11.617, 4.256], [3.365, 6.234, 2.088], [9.157, 12.207, 2.341], [9.799, 5.603, 3.967], [12.148, 9.802, 7.44], [3.218, 0.792, 9.886], [0.47, 8.278, 2.884], [3.433, 12.634, 3.068], [8.641, 10.6, 0.483], [7.922, 3.354, 1.443], [12.807, 4.701, 12.427], [13.528, 6.992, 11.637], [11.956, 5.265, 5.237], [6.37, 4.839, 0.066], [1.531, 7.693, 12.947], [4.086, 8.456, 4.906], [8.302, 10.625, 12.011], [8.279, 3.599, 3.864], [12.075, 3.837, 1.956], [7.121, 13.412, 2.999], [12.353, 11.287, 1.208]], "Sb": [[5.537, 5.142, 9.757], [4.514, 1.544, 12.277], [4.45, 2.394, 1.354], [2.103, 10.434, 13.023], [10.114, 1.08, 12.765], [3.784, 5.95, 13.463], [9.94, 12.378, 10.756], [9.417, 1.977, 8.101], [1.113, 3.795, 8.571], [0.273, 0.955, 1.32], [10.851, 9.087, 0.659], [5.387, 7.798, 11.118], [5.17, 9.571, 8.862], [0.423, 3.822, 0.614], [12.226, 13.671, 5.179], [11.592, 0.066, 7.998], [7.297, 12.784, 7.266], [9.802, 3.188, 10.761], [7.675, 7.352, 7.039], [6.753, 3.106, 6.046], [11.256, 6.17, 8.865], [2.045, 1.362, 4.857], [8.265, 8.012, 11.194], [11.463, 8.686, 11.794], [1.76, 4.468, 3.31], [9.94, 11.705, 7.967]], "Se": [[7.573, 0.471, 9.214], [5.993, 10.163, 4.829], [4.385, 4.101, 5.404], [2.609, 4.793, 10.484], [8.037, 5.432, 8.708], [7.623, 0.313, 13.162], [4.674, 1.682, 8.142], [3.467, 13.274, 13.216], [0.973, 1.287, 9.189], [10.552, 5.144, 13.107], [11.842, 4.119, 7.362], [6.09, 11.407, 11.53], [5.019, 7.377, 7.37], [6.691, 3.868, 11.758], [11.332, 6.086, 2.223], [5.522, 6.154, 3.158], [4.185, 13.934, 4.919], [2.599, 10.347, 5.985], [10.93, 7.722, 6.758], [11.158, 13.318, 1.741], [2.343, 8.915, 9.246], [8.706, 7.745, 3.801], [0.761, 13.251, 5.983], [8.039, 9.289, 8.788], [1.655, 6.76, 6.317], [12.439, 3.122, 10.655], [2.823, 8.647, 2.378], [7.893, 6.773, 0.051], [12.566, 3.093, 4.16], [13.726, 6.88, 9.27], [13.777, 11.807, 9.598], [13.773, 0.25, 12.866], [3.446, 12.443, 9.228], [9.571, 1.616, 4.458], [13.859, 7.362, 0.753], [9.614, 10.94, 4.37]]}}, "structure_relaxed_by_dft": {"cubic_cell_side_angstrom": 13.963, "positions_angstrom": {"Ge": [[6.91, 1.156, 1.304], [1.912, 11.053, 10.343], [7.541, 0.581, 5.141], [4.846, 9.761, 13.006], [13.449, 10.544, 3.251], [0.859, 9.013, 7.18], [11.897, 10.96, 5.128], [2.726, 3.69, 12.697], [10.22, 3.05, 0.465], [12.158, 11.115, 11.23], [3.037, 2.907, 6.972], [0.164, 6.376, 4.409], [5.609, 11.394, 2.918], [6.371, 9.879, 1.12], [13.559, 11.842, 13.113], [2.927, 0.29, 1.311], [7.038, 7.736, 2.123], [1.512, 11.597, 4.236], [3.389, 6.337, 2.111], [9.157, 12.217, 2.311], [9.83, 5.574, 3.906], [12.044, 9.781, 7.483], [3.056, 0.906, 9.957], [0.458, 8.316, 2.845], [3.472, 12.614, 3.099], [8.646, 10.627, 0.467], [7.97, 3.338, 1.436], [12.892, 4.658, 12.366], [13.486, 6.997, 11.624], [11.953, 5.214, 5.166], [6.336, 4.868, 0.171], [1.522, 7.813, 12.897], [4.099, 8.436, 4.987], [8.244, 10.63, 11.974], [8.305, 3.589, 3.88], [12.121, 3.775, 1.879], [7.119, 13.378, 3.014], [12.325, 11.297, 1.169]], "Sb": [[5.574, 5.093, 9.822], [4.627, 1.676, 12.424], [4.542, 2.4, 1.403], [2.014, 10.555, 13.008], [10.149, 0.95, 12.741], [3.814, 6.113, 13.429], [9.827, 12.362, 10.615], [9.459, 1.925, 8.07], [0.954, 3.813, 8.466], [0.329, 0.926, 1.328], [10.832, 9.092, 0.671], [5.255, 7.743, 11.14], [5.199, 9.562, 8.874], [0.515, 3.78, 0.593], [12.202, 13.632, 5.134], [11.573, 13.949, 7.952], [7.154, 12.808, 7.267], [9.864, 3.08, 10.748], [7.575, 7.197, 7.057], [6.739, 3.032, 6.027], [11.239, 6.101, 8.825], [2.166, 1.428, 4.87], [8.153, 7.948, 11.282], [11.375, 8.634, 11.796], [1.772, 4.542, 3.283], [9.806, 11.697, 7.818]], "Se": [[7.561, 0.473, 9.225], [6.037, 10.115, 4.884], [4.404, 3.955, 5.241], [2.252, 4.791, 10.564], [8.0, 5.285, 8.75], [7.588, 0.265, 13.123], [4.692, 1.824, 8.267], [3.486, 13.315, 13.178], [0.894, 1.27, 8.882], [10.606, 5.044, 13.044], [11.743, 4.038, 7.268], [6.002, 11.348, 11.524], [4.925, 7.284, 7.437], [6.784, 3.895, 11.887], [11.315, 6.015, 2.112], [5.549, 6.201, 3.223], [4.21, 13.864, 5.019], [2.629, 10.385, 6.007], [10.854, 7.662, 6.758], [11.165, 13.331, 1.75], [2.349, 8.911, 9.27], [8.757, 7.75, 3.842], [0.774, 13.282, 5.902], [7.999, 9.135, 8.792], [1.59, 6.773, 6.29], [12.481, 3.07, 10.57], [2.816, 8.718, 2.45], [7.98, 6.75, 0.141], [12.647, 3.063, 4.084], [13.631, 6.998, 9.233], [13.734, 11.712, 9.497], [13.834, 0.239, 12.822], [3.441, 12.513, 9.259], [9.645, 1.613, 4.394], [13.864, 7.372, 0.732], [9.582, 10.987, 4.376]]}}, "structure_as_vasp_had_left_it": {"cubic_cell_side_angstrom": 13.975, "positions_angstrom": {"Ge": [[6.908, 1.161, 1.306], [1.911, 11.059, 10.346], [7.544, 0.584, 5.149], [4.848, 9.766, 13.01], [13.456, 10.545, 3.257], [0.856, 9.01, 7.189], [11.906, 10.967, 5.141], [2.734, 3.674, 12.7], [10.228, 3.055, 0.472], [12.167, 11.128, 11.241], [3.034, 2.907, 6.973], [0.169, 6.37, 4.416], [5.609, 11.404, 2.925], [6.365, 9.888, 1.123], [13.572, 11.849, 13.129], [2.922, 0.292, 1.306], [7.04, 7.739, 2.118], [1.511, 11.601, 4.24], [3.393, 6.34, 2.104], [9.16, 12.226, 2.318], [9.84, 5.579, 3.919], [12.055, 9.788, 7.505], [3.093, 0.894, 9.96], [0.459, 8.314, 2.851], [3.467, 12.624, 3.095], [8.648, 10.634, 0.472], [7.973, 3.345, 1.439], [12.903, 4.664, 12.382], [13.5, 7.003, 11.633], [11.965, 5.213, 5.18], [6.343, 4.868, 0.151], [1.527, 7.818, 12.91], [4.111, 8.437, 4.992], [8.25, 10.649, 11.988], [8.307, 3.596, 3.89], [12.136, 3.778, 1.885], [7.12, 13.392, 3.019], [12.331, 11.298, 1.172]], "Sb": [[5.599, 5.1, 9.795], [4.644, 1.661, 12.417], [4.535, 2.408, 1.405], [2.024, 10.565, 13.017], [10.158, 0.959, 12.749], [3.821, 6.11, 13.427], [9.834, 12.389, 10.628], [9.459, 1.936, 8.076], [0.958, 3.806, 8.49], [0.32, 0.928, 1.342], [10.836, 9.087, 0.667], [5.25, 7.744, 11.141], [5.198, 9.584, 8.879], [0.517, 3.786, 0.596], [12.206, 13.647, 5.136], [11.588, 13.974, 7.965], [7.157, 12.816, 7.276], [9.866, 3.105, 10.761], [7.603, 7.257, 7.047], [6.742, 3.037, 6.048], [11.245, 6.096, 8.847], [2.143, 1.424, 4.871], [8.159, 7.96, 11.293], [11.378, 8.638, 11.793], [1.789, 4.533, 3.288], [9.819, 11.711, 7.828]], "Se": [[7.567, 0.469, 9.241], [6.044, 10.13, 4.896], [4.403, 3.985, 5.263], [2.295, 4.793, 10.561], [8.031, 5.314, 8.711], [7.594, 0.268, 13.136], [4.706, 1.818, 8.252], [3.475, 13.329, 13.179], [0.913, 1.261, 8.933], [10.615, 5.056, 13.062], [11.754, 4.032, 7.283], [6.003, 11.364, 11.535], [4.939, 7.305, 7.434], [6.793, 3.897, 11.871], [11.328, 6.022, 2.122], [5.555, 6.202, 3.221], [4.205, 13.888, 5.009], [2.629, 10.388, 6.012], [10.857, 7.661, 6.777], [11.172, 13.338, 1.749], [2.35, 8.914, 9.28], [8.762, 7.759, 3.839], [0.768, 13.287, 5.912], [8.004, 9.176, 8.818], [1.598, 6.77, 6.299], [12.495, 3.063, 10.593], [2.817, 8.723, 2.447], [7.987, 6.756, 0.132], [12.652, 3.059, 4.095], [13.65, 6.991, 9.239], [13.743, 11.722, 9.501], [13.831, 0.239, 12.844], [3.449, 12.51, 9.255], [9.649, 1.613, 4.397], [13.872, 7.375, 0.731], [9.587, 10.999, 4.388]]}}, "notes_on_the_results": {"why_null": "Values of youngs_modulus_gpa, bulk_modulus_gpa and shear_modulus_gpa that aren't known to be sound are left out."}, "run_times": ["melt and quench on a learned NEP in LAMMPS, and an anneal on PET-MAD-S 1.6, 6 runs (100 atoms): 1,080 to 1,693 s each on 4 vCPUs (AMD EPYC).", "r²SCAN+rVV10 relaxation in our DFT code, 6 runs (100 atoms): 65 to 102 s each on 8 vCPUs (AMD EPYC).", "r²SCAN optical spectrum and HSE06 levels in our DFT code, 6 runs (100 atoms): 111 to 414 s each on 16 vCPUs (AMD EPYC, Intel Xeon)."]}